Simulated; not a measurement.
{"formula": "KNa2AuS2", "space_group": "Pnnm", "property": "refractive index and optical absorption", "method": {"name": "r²SCAN+rVV10 by independent particles, moved to HSE06's gap, without excitons, local fields, phonons or spin–orbit coupling", "program": "dft", "known_error": "In our tests on 54 crystals with direct gaps over 1.2 eV, it missed the refractive index measured below the gap by 3% on average, while Abbe numbers were about a quarter too high, and absorption near the edge was often only half the measured."}, "notes": ["If p, d or f levels of Au form a band edge, spin–orbit coupling mixes them, which can brighten a weak or forbidden transition, though not one that parity forbids.", "The onsets share the error of HSE06's gap. In our tests on 150 semiconductors to which it gave 1 to 4 eV, HSE06 missed the measured gap by 0.3 eV on average, and was up to about 1 eV too narrow in ionic ones.", "Coordinates of k are in the reciprocal axes of the conventional cell.", "The remaining notes are on the crystal's structure and ground state.", "The gap in r²SCAN+rVV10 is typically 20 to 30% too narrow, by our tests.", "With spin–orbit coupling a gap in r²SCAN+rVV10 is usually too narrow, so it needn't be nearer the real one than the gap without."], "caution": "Some of these results are doubtful; see the notes after them.", "structure": {"cell": {"a": 7.41, "b": 7.565, "c": 5.025}, "sites": [["K", "2a", 0, 0, 0], ["Na", "4g", 0.362, 0.2612, 0], ["Au", "2c", 0, 0.5, 0], ["S", "4g", 0.2694, 0.6533, 0]], "relaxed_in": "r²SCAN+rVV10", "starting_structure": "a calculated one from the Alexandria database"}, "values": {"refractive_index_at_long_wavelengths": 2.06, "electronic_permittivity": 4.24, "refractive_index_at_589_nm": 2.15, "refractive_index_at_589_nm_by_polarisation": {"along a": 2.31, "along b": 2.13, "along c": 2.0}, "birefringence_at_long_wavelengths": 0.269, "birefringence_at_589_nm": 0.312, "abbe_number": 16, "onset_of_direct_absorption_at_1_per_μm_eV": 3.92, "onset_above_band_gap_eV": 0.27, "onset_of_direct_absorption_at_10_per_μm_eV": 4.11, "direct_absorption_at_589_nm_per_μm": 0, "efficiency_of_an_ideal_solar_cell_0.5_μm_thick_by_direct_absorption_percent": 0.1}, "ground_state": {"method": "r²SCAN+rVV10", "program": "dft", "energy_above_hull_meV_per_atom": 28, "magnetic_order": "none"}, "notes_on_the_results": {"notes": ["Every transition is moved up by 0.72 eV, which makes the least direct gap 3.80 eV, as in HSE06. The band gap in HSE06 is 3.66 eV, and without phonons nothing is absorbed between the two.", "The transition across r²SCAN+rVV10's least direct gap, at the zone-boundary point k = (0.5, 0.5, 0.5), is weak: its Kane energy 2|p|²/m is 0.02 eV, as a mean over polarisations (0.00 along a, 0.00 along b and 0.07 along c). Several states lie at each end, and the Kane energy is summed over those at one end. The first transition at that point whose mean Kane energy is 1 eV or more lies 0.55 eV higher.", "The polarisations' onsets lie close together: their spread, from where one reaches 1 per μm to where all do, is 0.06 eV.", "Up to 11 eV, the mean ε₂, smoothed by 0.1 eV, has a peak of 8.0 at 5.6 eV.", "Spin–orbit coupling, which is left out, narrows the least direct gap by 0.11 eV, and may move the onsets by as much.", "The remaining notes are on the crystal's structure and ground state.", "The crystal's relaxation moved far from the starting structure."]}, "run_times": {"this_property": ["HSE06 single point with band energies (12 atoms, 45 k-points, bands at 10 k-points): 21 s on 16 vCPUs (Intel Xeon).", "r²SCAN+rVV10 single point with independent-particle optics (12 atoms, 60 k-points, 30-point k-mesh for the optics, 111 bands, k·p interpolation between the k-points): 83 s on 4 vCPUs (Intel Xeon).", "r²SCAN+rVV10 single point with independent-particle optics (12 atoms, 60 k-points, 1 k-point for the optics, 24 empty bands): 37 s on 4 vCPUs (Intel Xeon).", "Together these used 14 vCPU-minutes."]}}